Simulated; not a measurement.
{"series": "Knocking O off bare monoclinic HfO₂(-111), from atom 105", "what_changes": "the kick's angle from the normal, at one azimuth", "about": "These values are gathered from the members' own records, and the series may have further members that aren't given here. A pair of members is compared in the methods that have both. The methods disagree on it if two put it in opposite orders, each by more than any stated margin, and it's otherwise too close to tell if one is within that margin. Signs are counted likewise. A percentage is null where the mean size is within the margin. Agreement between methods doesn't show that they're right.", "quantities": [{"quantity": "the least kick that takes it off, in eV", "methods_and_checks": ["Molecular dynamics in r²SCAN in VASP, on few k-points, with each threshold found to within 3%. Where surfaces are compared, each has one site, chosen for its few bonds to the host, and beside a foreign atom if any is. It needn't be the easiest site. A group's atoms all get the same velocity, and the threshold for a recoil of just one of them could be quite different. A sample was searched again in other functionals. Three thresholds in r²SCAN were checked against electron-beam damage. A threshold's largest part is the energy to free an atom, which was checked by 24 elements' cohesive energies, without zero-point or spin–orbit terms. In r²SCAN those are a mean of 0.36 eV (6%) off, and the differences between elements 0.51 eV (25%), of which 94% have the right sign. The three thresholds meet the marks that were set beforehand, and those differences miss theirs, of 20%. Neither check has a surface of this sort, so it's unchecked."], "members": [{"member": "0°", "r²SCAN": 10.7}, {"member": "25°", "r²SCAN": 10.9}, {"member": "50°", "note": "After a weaker kick it comes back while moving fast sideways, and might then bounce off.", "r²SCAN": 16.1}]}, {"quantity": "the frozen removal energy, in eV", "methods_and_checks": ["In VASP, on few k-points. The energy to take the kicked atoms far away with every atom frozen, theirs and the slab's, as single points on the r²SCAN structure. The slab and the free atoms are each neutral, and each the lowest that a few starting spins led to. The other methods start from r²SCAN's electronic states, and only rVV10 has long-range dispersion. Nothing relaxes, so it's more than a desorption energy. It can't be measured."], "members": [{"member": "0°", "r²SCAN": 9.85, "r²SCAN+rVV10": 9.91, "PBEsol": 10.19, "RPBE": 9.26, "HSE06": 9.53}, {"member": "25°", "r²SCAN": 9.85, "r²SCAN+rVV10": 9.91, "PBEsol": 10.19, "RPBE": 9.26, "HSE06": 9.53}, {"member": "50°", "r²SCAN": 9.85, "r²SCAN+rVV10": 9.91, "PBEsol": 10.19, "RPBE": 9.26, "HSE06": 9.53}], "agreement": {"margin": 0.1, "all methods": {"on_each_member's_sign": {"agree": 3, "disagree": 0}, "on_each_pair's_order": {"agree": 0, "disagree": 0, "too_close_to_tell": 3}}, "r²SCAN+rVV10 against r²SCAN": {"on_each_member's_sign": {"agree": 3, "disagree": 0}, "on_each_pair's_order": {"agree": 0, "disagree": 0, "too_close_to_tell": 3}, "mean_difference": 0.06, "mean_absolute_difference_as_percent_of_the_mean_size": 0.6, "mean_absolute_difference_in_changes_between_members_as_percent_of_their_mean_size": null}, "PBEsol against r²SCAN": {"on_each_member's_sign": {"agree": 3, "disagree": 0}, "on_each_pair's_order": {"agree": 0, "disagree": 0, "too_close_to_tell": 3}, "mean_difference": 0.34, "mean_absolute_difference_as_percent_of_the_mean_size": 3.5, "mean_absolute_difference_in_changes_between_members_as_percent_of_their_mean_size": null}, "RPBE against r²SCAN": {"on_each_member's_sign": {"agree": 3, "disagree": 0}, "on_each_pair's_order": {"agree": 0, "disagree": 0, "too_close_to_tell": 3}, "mean_difference": -0.59, "mean_absolute_difference_as_percent_of_the_mean_size": 6.0, "mean_absolute_difference_in_changes_between_members_as_percent_of_their_mean_size": null}, "HSE06 against r²SCAN": {"on_each_member's_sign": {"agree": 3, "disagree": 0}, "on_each_pair's_order": {"agree": 0, "disagree": 0, "too_close_to_tell": 3}, "mean_difference": -0.32, "mean_absolute_difference_as_percent_of_the_mean_size": 3.2, "mean_absolute_difference_in_changes_between_members_as_percent_of_their_mean_size": null}}}]}